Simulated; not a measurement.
{"formula": "CoSn3", "space_group": "Cmce", "property": "dilute substitutional solute", "of": {"solute": "Mn"}, "method": {"name": "r²SCAN supercell, relaxed in a fixed cell and corrected for its strain", "program": "dft", "known_error": "In pure non-magnetic metals, plain r²SCAN missed 22 measured heats of solution by 0.13 eV on average and up to 0.5, 32 changes of volume by 0.6 Å³ and up to 3.8, with transition metals' the worst, and 18 bindings with a vacancy by 0.07 eV and up to 0.2, and all three heats at saturation were 0.3 to 0.7 eV too high; no compound was checked; no magnet was checked in this functional."}, "notes": ["One atom of Mn took the place of one of Co or Sn in an antiferromagnetic supercell of 64 atoms that repeats every 8.9 Å, and the atoms were relaxed in the fixed cell. Each of three unlike sites was calculated.", "An element's sites are numbered in the order in which the structure lists them.", "The values leave out spin–orbit coupling.", "The remaining notes are on the crystal's structure and ground state.", "r²SCAN puts the magnetic metals Cr, Fe and Co too low in energy beside many of their compounds, so one that has been made can seem unstable, most of all where that element is among its competing phases. r²SCAN puts grey tin, the reference for Sn, about 0.1 eV per atom too far below white tin, the metal (against the real difference in Mehl et al., arXiv:2010.07168). So a metal's formation energy can be about 0.1 eV too high for each Sn atom, as our fit to measured intermetallics also finds, with a wide scatter. That changes its energy above the hull only where elemental Sn is a competing phase.", "r²SCAN can give a metal moments that are too large, or that the real one lacks, and can choose the wrong order."], "values": {"replaces": "Co", "heat_of_solution_from_its_element_eV": -0.02, "chemical_potential_of_the_replaced_atom_for_that_heat_from_its_element_eV": 0.0, "heat_of_solution_at_saturation_eV": 0.51, "change_of_volume_Å3_per_solute_atom": 8.8, "solute_moment_μB": 3.5}, "structure": {"cell": {"a": 17.213, "b": 6.259, "c": 6.277}, "sites": [["Co", "8d", 0.0789, 0, 0], ["Sn", "8f", 0, 0.162, 0.3386], ["Sn", "16g", 0.1652, 0.2036, 0.7046]], "relaxed_in": "r²SCAN", "starting_structure": "a calculated one from the Materials Project"}, "ground_state": {"method": "r²SCAN", "program": "dft", "energy_above_hull_meV_per_atom": 92, "magnetic_order": "antiferromagnetic"}, "notes_on_the_results": {"notes": ["Its heat of solution on Co is −0.02 eV, counted from antiferromagnetic δ-Mn (space group Im-3m, lower in r²SCAN than its usual form). By these energies the host lies above a mixture of other phases, and so can't grow in equilibrium. The conditions that those would set stand in for its growth, with a chemical potential, counted from the element at 0 K, of 0.00 eV for Co. The heat would be 0.08 eV on Sn2 and 0.09 eV on Sn1. At saturation the heat on Co is 0.51 eV, with chemical potentials, counted from the elements at 0 K, of −0.53 eV for Mn and 0.00 eV for Co, in equilibrium with elemental Co, elemental Sn and solid Co₂MnSn from the Materials Project. The higher the heat at saturation, the less dissolves. The host lies 92 meV per atom above its competing phases of other formulas, and is taken as level with them for the chemical potentials, which is a convention: setting them by the host and some of those phases could move a heat by many times that much.", "With the Mn on Co, relaxing moves the nearest atoms: 8 Sn by 0.07 Å outwards on average; 1 Co by 0.03 Å outwards. The Mn stays on the site, and as nearest neighbours has 1 Co at 2.74 Å and 8 Sn at 2.74 to 2.80 Å. By the cell's stress and the host's bulk modulus, each atom of Mn would swell the crystal by 8.8 Å³, or 42% of a mean atom's volume. The Mn has a moment of 3.45 μB. A real solute's may fluctuate or be screened, which this calculation can't show, and its size and heat depend on it. The cell has a net moment of 1.81 μB, along the solute's.", "On Sn2 the Mn would change the volume by −4.1 Å³, has a moment of 4.08 μB, and has 2 Co at 2.61 to 2.75 Å and 6 Sn at 2.85 to 3.05 Å. On Sn1 it would change the volume by −7.9 Å³, has a moment of 4.04 μB, and has 4 Co at 2.69 to 2.72 Å and 5 Sn at 2.91 to 3.09 Å.", "No site between the atoms was calculated. Each cell was relaxed again after the Mn had been pushed 0.3 Å off its place, so that no symmetry could hold it. That gained no more than 0.02 eV. A lower form may still have been missed. Zero-point motion and the entropy of vibrations are left out."]}, "run_times": {"this_property": ["Choice of a supercell: 3 s on 16 vCPUs (AMD EPYC).", "r²SCAN single point (32 atoms, 200 k-points, spin-polarised): 81 s on 16 vCPUs (AMD EPYC).", "r²SCAN single point, 14 runs (spin-polarised): from 84 s (32 atoms, 200 k-points) to 13 min (64 atoms, 100 k-points) on 16 vCPUs (AMD EPYC), summing to 84 min.", "r²SCAN relaxation in a fixed cell, 9 runs (64 atoms, 16 k-points, spin-polarised): from 4.4 min (5 steps) to 7.9 min (6 steps) on 16 vCPUs, summing to 52 min.", "Together these used 37 vCPU-hours.", "Its runs, timed or not, include those on the perfect crystal, but not any shared ones behind its elements' energies and its competing phases."]}}